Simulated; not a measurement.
{"property": "hyperfine couplings of a paramagnetic defect, as ESR and ENDOR would see them", "host": "diamond", "formula": "C", "defect": "Si on a site of C next to an interstitial C", "symbol": "Si_C–C_i", "charge": 1, "spin_S": "1/2", "method": "Every coupling is calculated by DFT, and not measured, in the plane-wave PAW program VASP 6.6.1 (a patched build), with the tensors as in Szász, Hornos, Marsman and Gali (Phys. Rev. B 88, 075202). Each is under its method's name: the screened hybrid HSE06; DD-PBE0, an unscreened hybrid with a share of 1/ε∞ = 0.173 of exact exchange (with ε∞ from r²SCAN in our DFT code); the meta-GGA r²SCAN; or the GGA PBEsol. With less exact exchange a trapped carrier tends to spread further. The cell has 216 sites, on r²SCAN's lattice from our DFT code, with the Γ point alone, a cutoff of 400 eV and the PAW files C and Si_GW. The starting structure and the spin came from an earlier search over sites, shapes and spins, in r²SCAN and HSE06 in our DFT code. HSE06 relaxed it at that spin, aiming at forces under 0.05 eV/Å. Each method was then made self-consistent at that one structure and spin, from HSE06's orbitals. The contact term includes VASP's perturbative term for the core's polarisation at C, which VASP finds with a GGA's potential in every method. It leaves out the frozen core's polarisation at Si. The calculation is scalar-relativistic, with no spin–orbit coupling, and so has no g shift and no orbital term. It has no vibrations either. Nuclear spins, moments and abundances are from EasySpin's table, after Stone (IAEA INDC(NDS)-0658 and 0650).", "lab_check": "For nuclei other than transition-metal guests' own, the method passed its check against 73 measured couplings of 45 centres: HSE06's median error in a coupling's size was 7%, with 65 within 30%. DD-PBE0's was 7%, r²SCAN's 10% and PBEsol's 19%. HSE06's median error in 16 measured quadrupole couplings' sizes was 8%, and 58 of 71 centres had the point group of their source's model. Signs weren't checked, and many of the measured values were read from abstracts or from others' tables. Another 8 measured centres have no finished calculation.", "known_error": "In tests in HSE06 on a few centres, the largest coupling of the atom with the most spin changed by up to 7% in a cell twice as large (5 centres, in SiC, AlN, Si₃N₄ and HfO₂), by up to 3% with a higher cutoff and finer grids (9 centres), and by under 1% when relaxed further (10). In the first two of those tests, weaker couplings changed by up to 11% and 6%. All of those were at the Γ point. For five more centres in smaller cells of InGaZnO₄, In₂O₃ and ZnO, three of them at a mean-value point, the higher cutoff and finer grids changed none by over 4%. In narrower gaps the spin reaches further, and the errors are larger: for Se⁺ in Si, in PBEsol, 512 sites on a mesh changed the nearest Si's coupling by about 20%, and a weaker one by over a factor of two. Each PAW file was tested on a few small radicals or free ions, against all-electron X2C in PySCF in the same functional, with the coupling's operator by our own code. Each isotope below has VASP's error in a for the worst test with s-like spin, and for the worst with pure p or d spin, whose a comes from polarisation alone, where there was such a test. Those errors are percentages of the all-electron HSE06 value, and a positive one lies on the side away from zero. With p or d spin, much of r²SCAN's and PBEsol's difference from HSE06 in a is this error in the core's treatment, so b and the atoms' spins compare the functionals more fairly. The field gradients weren't tested in that way. Quadrupole couplings of B, Zn, Ga, Ge and In may be somewhat off. Searching 61 defects again, with three times the random moves, found a lower state at 7 of their 183 stable charges (4%).", "definitions": "Couplings are for H = S·A·I, with the state's whole spin S, and include the sign of the isotope's magnetic moment. The isotropic part a is the contact term. The axial part b is half of the dipolar principal value of largest size, so an axial tensor has a + 2b along its axis and a − b across it. At g = 2, 28.0 MHz splits a line by 1 mT. Vzz is the electric field gradient's principal value of largest size, and η is |Vxx − Vyy|/|Vzz|. In the methods other than HSE06, b and Vzz are from the principal values whose axes lie nearest to HSE06's. An atom's spin is the net spin, in electrons, of all the space that is nearer to it than to any other atom, so a vacancy's is shared among its neighbours. The parts by angular momentum are those within its PAW sphere, which misses much of a diffuse orbital and can take in some of a neighbour's. Places are in Å from the defect's middle. They and the axes are in the Cartesian frame of the primitive cell below. A small v is a vacancy.", "structure_in_HSE06": {"in_words": "One Si lies on a 4-fold site of C, with 4 C at 1.74 to 1.78 Å. One C lies 0.66 Å from a 4-fold site of C, with 3 C at 1.30 to 1.40 Å. Those two atoms are 2.61 Å apart. Of the host's other atoms, these have drawn apart: C–C from 1.54 to 2.31 Å and C–C from 1.54 to 2.12 Å.", "atoms_as_element_x_y_z_spin": ["C 0.67 0.65 0.65 0.01", "Si -1.13 -1.13 -0.02 0.03", "C 0.46 0.47 -0.63 0.59", "C 1.58 1.57 1.07 0.02", "C -0.22 -0.25 1.24 0.09", "C -0.18 -2.19 -1.02 0.01", "C -2.18 -0.18 -1.02 0.01", "C -2.16 -2.16 0.97 0.02", "C 2.44 0.58 1.87 0.00"]}, "spin_on_all_atoms_by_element": {"HSE06": {"C": 0.97, "Si": 0.03}, "DD-PBE0": {"C": 0.97, "Si": 0.03}, "r²SCAN": {"C": 0.97, "Si": 0.03}, "PBEsol": {"C": 0.96, "Si": 0.04}}, "isotopes": {"¹³C": {"I": "1/2", "γ/2π_MHz/T": 10.708, "natural_abundance_percent": 1.07, "tests_on_radicals": {"with s-like spin": {"all_electron_a_in_HSE06_MHz": 288, "VASP's_error_percent": {"HSE06": 1, "r²SCAN": 9, "PBEsol": 5}}, "with pure p spin": {"all_electron_a_in_HSE06_MHz": 83.2, "VASP's_error_percent": {"HSE06": 5, "r²SCAN": 40, "PBEsol": 19}}, "VASP's_error_in_b_in_HSE06_percent": 3}}, "²⁹Si": {"I": "1/2", "γ/2π_MHz/T": -8.465, "natural_abundance_percent": 4.6832, "tests_on_radicals": {"with s-like spin": {"all_electron_a_in_HSE06_MHz": -416, "VASP's_error_percent": {"HSE06": 1, "r²SCAN": -5, "PBEsol": 2}}, "with pure p spin": {"all_electron_a_in_HSE06_MHz": -145, "VASP's_error_percent": {"HSE06": 3, "r²SCAN": -15, "PBEsol": 8}}, "VASP's_error_in_b_in_HSE06_percent": -1}}}, "about_the_shells": "No symmetry was imposed on the runs. The approximate point group has those of the crystal's operations that keep the nearby atoms within 0.07 Å (0.2 Å in a flexible network, if its bonds match), and the main spins and their couplings within 15%, in HSE06 or on a mesh if one was run. Spins and tensors are averaged over it, since the supercell and its k-point often have less symmetry than the defect. Where they split like nuclei by more than that, the group found is too low. A shell is the nuclei of one element that lie about as far from the defect's middle and whose principal values match within about 5% of the largest, by symmetry or by chance. Its values are their mean, and its place, neighbours and axis are those of one of them. Only the defect's own atoms, those with the most spin and the most strongly coupled are given, and none that lies nearly as close to the defect's image in the next cell. The values are for one frozen structure, whose spin can be gathered on fewer atoms than ESR finds. A real centre that hops or tunnels between like distortions shows their average, and one on another of the host's sites may differ.", "approximate_point_group": "Cs", "shells": [{"nucleus": "¹³C", "count": 1, "role": "the defect's own and the one with the most spin in HSE06", "place_Å": "0.46 0.47 -0.63", "neighbours": "3 C at 1.30 to 1.44 Å", "spin_on_each_atom": {"HSE06": 0.592, "DD-PBE0": 0.578, "r²SCAN": 0.597, "PBEsol": 0.516}, "spin_in_its_sphere_in_HSE06": {"s": 0.032, "p": 0.374}, "isotropic_a_MHz": {"HSE06": 150, "DD-PBE0": 141, "r²SCAN": 192, "PBEsol": 112}, "core's_part_of_a_in_HSE06_MHz": -79.9, "axial_b_MHz": {"HSE06": 69.4, "DD-PBE0": 68.2, "r²SCAN": 71.6, "PBEsol": 60.7}, "principal_values_in_HSE06_MHz": [289, 81.6, 79.8], "axis_of_b_in_HSE06": "0.70 0.70 -0.17"}, {"nucleus": "¹³C", "count": 1, "role": "the defect's own", "place_Å": "0.67 0.65 0.65", "from_the_nearest_atom_with_the_most_spin_Å": 1.3, "neighbours": "3 C at 1.30 to 1.40 Å", "spin_on_each_atom": {"HSE06": 0.005, "DD-PBE0": 0.007, "r²SCAN": 0.002, "PBEsol": 0.024}, "spin_in_its_sphere_in_HSE06": {"s": -0.003, "p": -0.006}, "isotropic_a_MHz": {"HSE06": -20.5, "DD-PBE0": -19.0, "r²SCAN": -17.7, "PBEsol": -14.5}, "core's_part_of_a_in_HSE06_MHz": 0.79, "axial_b_MHz": {"HSE06": -2.26, "DD-PBE0": -2.17, "r²SCAN": -2.47, "PBEsol": -0.31}, "principal_values_in_HSE06_MHz": [-25.0, -19.8, -16.7], "axis_of_b_in_HSE06": "0.71 -0.71 0.00"}, {"nucleus": "²⁹Si", "count": 1, "role": "the defect's own", "place_Å": "-1.13 -1.13 -0.02", "from_the_nearest_atom_with_the_most_spin_Å": 2.33, "neighbours": "4 C at 1.74 to 1.78 Å", "spin_on_each_atom": {"HSE06": 0.03, "DD-PBE0": 0.031, "r²SCAN": 0.027, "PBEsol": 0.036}, "spin_in_its_sphere_in_HSE06": {"p": -0.006, "d": 0.024}, "isotropic_a_MHz": {"HSE06": 0.55, "DD-PBE0": -1.88, "r²SCAN": 2.94, "PBEsol": -11.2}, "axial_b_MHz": {"HSE06": -1.31, "DD-PBE0": -1.24, "r²SCAN": -1.56, "PBEsol": -0.88}, "principal_values_in_HSE06_MHz": [2.84, -2.06, 0.89], "axis_of_b_in_HSE06": "-0.03 -0.03 1.00"}, {"nucleus": "¹³C", "count": 1, "place_Å": "-0.22 -0.25 1.24", "from_the_nearest_atom_with_the_most_spin_Å": 2.12, "neighbours": "3 C at 1.40 to 1.49 Å and 1 Si at 1.78 Å", "spin_on_each_atom": {"HSE06": 0.094, "DD-PBE0": 0.094, "r²SCAN": 0.095, "PBEsol": 0.096}, "spin_in_its_sphere_in_HSE06": {"s": 0.014, "p": 0.06}, "isotropic_a_MHz": {"HSE06": 95.8, "DD-PBE0": 94.5, "r²SCAN": 102, "PBEsol": 90.4}, "core's_part_of_a_in_HSE06_MHz": -11.1, "axial_b_MHz": {"HSE06": 11.6, "DD-PBE0": 11.6, "r²SCAN": 12.0, "PBEsol": 11.5}, "principal_values_in_HSE06_MHz": [119, 86.0, 82.4], "axis_of_b_in_HSE06": "0.00 0.00 1.00"}, {"nucleus": "¹³C", "count": 1, "place_Å": "1.58 1.57 1.07", "from_the_nearest_atom_with_the_most_spin_Å": 2.31, "neighbours": "4 C at 1.36 to 1.54 Å", "spin_on_each_atom": {"HSE06": 0.021, "DD-PBE0": 0.021, "r²SCAN": 0.022, "PBEsol": 0.019}, "spin_in_its_sphere_in_HSE06": {"s": 0.005, "p": 0.014}, "isotropic_a_MHz": {"HSE06": 34.8, "DD-PBE0": 34.6, "r²SCAN": 37.4, "PBEsol": 34.5}, "core's_part_of_a_in_HSE06_MHz": -2.28, "axial_b_MHz": {"HSE06": 3.35, "DD-PBE0": 3.28, "r²SCAN": 3.46, "PBEsol": 2.91}, "principal_values_in_HSE06_MHz": [41.5, 31.7, 31.2], "axis_of_b_in_HSE06": "0.51 0.51 0.70"}, {"nucleus": "¹³C", "count": 2, "place_Å": "0.58 2.41 -1.86", "from_the_nearest_atom_with_the_most_spin_Å": 2.3, "neighbours": "4 C at 1.51 to 1.55 Å", "spin_on_each_atom": {"HSE06": 0.034, "DD-PBE0": 0.034, "r²SCAN": 0.035, "PBEsol": 0.033}, "spin_in_its_sphere_in_HSE06": {"s": 0.005, "p": 0.021}, "isotropic_a_MHz": {"HSE06": 31.3, "DD-PBE0": 30.4, "r²SCAN": 34.3, "PBEsol": 27.4}, "core's_part_of_a_in_HSE06_MHz": -3.87, "axial_b_MHz": {"HSE06": 4.52, "DD-PBE0": 4.51, "r²SCAN": 4.66, "PBEsol": 4.36}, "principal_values_in_HSE06_MHz": [40.3, 27.1, 26.4], "axis_of_b_in_HSE06": "0.48 0.65 -0.59"}, {"nucleus": "¹³C", "count": 2, "place_Å": "-1.28 0.64 -1.93", "from_the_nearest_atom_with_the_most_spin_Å": 2.18, "neighbours": "4 C at 1.48 to 1.58 Å", "spin_on_each_atom": {"HSE06": 0.02, "DD-PBE0": 0.019, "r²SCAN": 0.02, "PBEsol": 0.019}, "spin_in_its_sphere_in_HSE06": {"s": 0.004, "p": 0.009}, "isotropic_a_MHz": {"HSE06": 27.2, "DD-PBE0": 26.5, "r²SCAN": 28.8, "PBEsol": 24.1}, "core's_part_of_a_in_HSE06_MHz": -1.35, "axial_b_MHz": {"HSE06": 2.56, "DD-PBE0": 2.52, "r²SCAN": 2.55, "PBEsol": 2.33}, "principal_values_in_HSE06_MHz": [32.3, 24.9, 24.4], "axis_of_b_in_HSE06": "0.68 0.21 0.70"}, {"nucleus": "¹³C", "count": 1, "place_Å": "-2.16 -2.16 0.97", "from_the_nearest_atom_with_the_most_spin_Å": 4.04, "neighbours": "3 C at 1.52 to 1.53 Å and 1 Si at 1.76 Å", "spin_on_each_atom": {"HSE06": 0.022, "DD-PBE0": 0.022, "r²SCAN": 0.022, "PBEsol": 0.026}, "spin_in_its_sphere_in_HSE06": {"s": 0.003, "p": 0.014}, "isotropic_a_MHz": {"HSE06": 19.7, "DD-PBE0": 19.9, "r²SCAN": 20.6, "PBEsol": 20.9}, "core's_part_of_a_in_HSE06_MHz": -2.63, "axial_b_MHz": {"HSE06": 2.88, "DD-PBE0": 2.99, "r²SCAN": 2.91, "PBEsol": 3.41}, "principal_values_in_HSE06_MHz": [25.5, 16.8, 16.8], "axis_of_b_in_HSE06": "0.62 0.62 -0.48"}], "agreement_between_methods": {"about": "Each is against HSE06. The overlap is 1 − Σ|s − s′|/Σ(|s| + |s′|) over all atoms, and is 1 where their spins are the same. The counts and the mean are over the shells above that have a principal value of 5 MHz or more in HSE06, and the mean is of the changes' sizes, in the principal value whose axis lies nearest to that of HSE06's largest.", "DD-PBE0": {"overlap_of_the_atoms'_spins": 0.99, "shells_with_the_same_sign_of_a": "7 of 7", "same_strongest_shell": true, "mean_change_in_the_largest_principal_value_percent": 3}, "r²SCAN": {"overlap_of_the_atoms'_spins": 0.98, "shells_with_the_same_sign_of_a": "7 of 7", "same_strongest_shell": true, "mean_change_in_the_largest_principal_value_percent": 8}, "PBEsol": {"overlap_of_the_atoms'_spins": 0.92, "shells_with_the_same_sign_of_a": "7 of 7", "same_strongest_shell": true, "mean_change_in_the_largest_principal_value_percent": 14}}, "host_crystal": {"space_group": "Fd-3m", "primitive_cell_Å": ["0.0000 1.7799 -1.7799", "-1.7799 -1.7799 0.0000", "0.0000 1.7799 1.7799"], "supercell_matrix": [[-3, 0, 3], [-3, 0, -3], [-3, -6, -3]], "nearest_image_Å": 10.7}, "run_times": ["a rough start in PBEsol or PBEsol+U, an HSE06 relaxation, and the couplings in HSE06 and then in the three other methods, in VASP (217 atoms): 3,381 s on 16 vCPUs (Intel Xeon)."]}